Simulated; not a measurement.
{"formula": "Pa6NpN12", "space_group": "R-3", "property": "lattice thermal conductivity", "of": {"temperature_K": 300}, "method": {"name": "the phonons' Boltzmann equation with three-phonon, four-phonon and isotope scattering but none by spins, and wave-like tunnelling between branches, on forces from r²SCAN", "program": "The DFT code, phono3py 4.13 and FourPhonon 1.3, with our own scripts for the force constants", "known_error": "In our test of r²SCAN near 300 K on 44 crystals that are bonded in three dimensions, it lay typically 13% above single crystals' measured values and 50% above polycrystals', and one in ten was off by a factor of 2. None of those was a metal or a magnet, or held hydrogen."}, "notes": ["The crystal is taken as perfectly ordered, and any mixing of its elements on one kind of site, as in a solid solution, would usually lower the conductivity, and greatly if their masses differ widely.", "The conductivity is a mean over directions, for the perfect lattice as it is at 0 K, whether or not that survives to this temperature.", "The force constants were fitted to the forces in 38 randomly displaced supercells, with Born charges found by perturbation theory with PBEsol+U, on the crystal as relaxed in that, with a U of 4 eV on Np.", "The forces are those of the antiferromagnetic state that was calculated, at 0 K. Heat that the spins carry is left out, and so is their scattering of phonons. That scattering would lower the lattice's part, above all where the spins are disordered. In our test at 300 K, MnF₂, MnO and MnTe, and NiO and Fe₂O₃ with a U, came out at 0.7 to 1.4 times their measured conductivities, but Cr₂O₃ at 3.4 times.", "The strongest bonds set the cubic forces' share, which says little of a loosely held atom.", "The carriers' medians are weighted by the heat that each mode carries, and that of the free path needn't be the product of the other two. These medians follow whichever modes still carry the heat, so more scattering can raise them.", "Branches are counted from the lowest at each wavevector.", "The phonons' mesh has 375 wavevectors, and a listed mode's share of the heat is that of all its equivalent wavevectors together. The modes nearest Γ also stand for the longer waves that the mesh misses, so their shares, and those of the lowest frequencies, depend on the mesh.", "Tunnelling between branches is in the conductivity, and is left out of the shares of the heat and of the medians.", "The heat capacity and the diffusivity too are the vibrations' alone.", "Pa and Np are each taken as one isotope, and the defects that radioactive decay leaves in a real crystal, which lower its conductivity, are left out.", "Wavevectors q are in the reciprocal axes of the conventional cell.", "The vibrations are calculated without spin–orbit coupling, which can shift them with such heavy atoms.", "We haven't tested the vibrations of any compound of Np, Pu, Am or Cm against measurement.", "The remaining notes are on the crystal's structure and ground state.", "Few compounds of Pa have been made, so a missing competing phase is likelier than usual.", "A partly filled 5f shell has several states in r²SCAN, and a calculation can end in one that is up to 0.1 eV per atom above the lowest, with another gap and another ranking of the magnetic orders.", "The ground state's moments on neptunium are the spins alone, without the orbital moments that spin–orbit coupling brings. The real moments on neptunium, and their order, may be quite different, or they may vanish.", "r²SCAN puts the filled 5f levels of neptunium too high and the empty ones too low, so the real gap may be much wider than r²SCAN's.", "With spin–orbit coupling a gap in r²SCAN is usually too narrow, so it needn't be nearer the real one than the gap without.", "r²SCAN can choose the wrong magnetic order, or give one to a crystal that really has none."], "caution": "The crystal's structure or ground state is in some doubt; see the notes after the results.", "values": {"conductivity_W_per_m_K": 9.2, "conductivity_by_axis_W_per_m_K": {"a": 8.9, "b": 8.9, "c": 9.8}, "isotopically_pure_conductivity_W_per_m_K": 9.2, "conductivity_in_100_nm_grains_W_per_m_K": 5.3, "conductivity_by_axis_within_one_100_nm_grain_W_per_m_K": {"a": 5.1, "b": 5.1, "c": 5.5}, "frequency_below_which_heat_is_carried_in_100_nm_grains_cm-1": {"50%": 76, "90%": 180}, "percent_of_heat_by_the_lowest_three_branches_in_100_nm_grains": 65, "lattice_thermal_diffusivity_mm2_per_s": 4.0, "isochoric_heat_capacity_MJ_per_m3_K": 2.28, "heat_carriers": {"median_free_path_nm": 69, "median_speed_km_per_s": 2.9, "median_lifetime_ps": 25, "percent_of_heat_capacity_that_carries_half_the_heat": 0.9}, "frequency_below_which_heat_is_carried_cm-1": {"50%": 58, "90%": 135}, "percent_of_heat_by_frequency_cm-1": {"0 to 50": 43, "50 to 100": 40, "100 to 150": 10, "150 to 200": 2, "200 to 250": 0, "250 to 300": 1, "over 300": 4}, "percent_of_heat_by_branch": {"1": 28, "2": 28, "3": 23, "4": 2, "5": 2, "6": 1, "7 to 57": 15}, "modes_that_carry_the_most_heat": [{"branch": 3, "at": "q = (1/5, 0, 0)", "equivalent_wavevectors": 6, "frequency_cm-1": 42, "speed_km_per_s": 5.3, "lifetime_ps": 39, "percent_of_heat": 5.6}, {"branch": 2, "at": "q = (1/5, 0, 0)", "equivalent_wavevectors": 6, "frequency_cm-1": 23, "speed_km_per_s": 3.0, "lifetime_ps": 120, "percent_of_heat": 5.4}, {"branch": 3, "at": "q = (0, 1/5, 1/5)", "equivalent_wavevectors": 6, "frequency_cm-1": 58, "speed_km_per_s": 5.3, "lifetime_ps": 33, "percent_of_heat": 3.9}, {"branch": 1, "at": "q = (1/5, 0, 0)", "equivalent_wavevectors": 6, "frequency_cm-1": 22, "speed_km_per_s": 2.9, "lifetime_ps": 89, "percent_of_heat": 3.8}, {"branch": 1, "at": "q = (1/5, 0, 1/5)", "equivalent_wavevectors": 6, "frequency_cm-1": 32, "speed_km_per_s": 3.0, "lifetime_ps": 83, "percent_of_heat": 3.1}, {"branch": 3, "at": "q = (1/5, 0, 1/5)", "equivalent_wavevectors": 6, "frequency_cm-1": 56, "speed_km_per_s": 5.1, "lifetime_ps": 27, "percent_of_heat": 3.0}, {"branch": 3, "at": "q = (0, 0, 1/5)", "equivalent_wavevectors": 2, "frequency_cm-1": 40, "speed_km_per_s": 5.6, "lifetime_ps": 43, "percent_of_heat": 2.3}, {"branch": 1, "at": "q = (0, 0, 1/5)", "equivalent_wavevectors": 2, "frequency_cm-1": 21, "speed_km_per_s": 2.9, "lifetime_ps": 140, "percent_of_heat": 2.1}], "heat_capacity_weighted_anharmonic_linewidth_percent_of_frequency": 1.5, "cubic_forces_at_classical_thermal_displacements_percent_of_harmonic": 10, "four_phonon_percent_of_heat_carrying_phonons_scattering": 3, "tunnelling_percent_of_conductivity": 5}, "structure": {"cell": {"a": 10.048, "c": 9.432}, "sites": [["Pa", "18f", 0.0477, 0.2558, 0.6558], ["Np", "3a", 0, 0, 0], ["N", "18f", 0.0329, 0.2252, 0.4005], ["N", "18f", 0.0401, 0.2075, 0.895]], "relaxed_in": "r²SCAN", "starting_structure": "a calculated one from the Alexandria database"}, "ground_state": {"method": "r²SCAN", "program": "dft", "energy_above_hull_meV_per_atom": 0, "magnetic_order": "antiferromagnetic"}, "notes_on_the_results": {"notes": ["The conductivity would be 3% higher without four-phonon scattering, and 1% higher in the relaxation-time approximation.", "Our own correction for the longest sound waves, which phono3py's mesh samples poorly, gives 15% of the conductivity.", "The grains' walls are taken to scatter every phonon. The conductivity in grains includes 0.50 W/(m K) of tunnelling, which was calculated again with the walls' scattering added to the modes' widths. The values by axis within one grain include tunnelling.", "Tunnelling isn't calculated again for the mean values without four-phonon scattering and with one isotope of each element, but is held at 0.50 W/(m K).", "By the fitted force constants, the lowest optical mode at Γ is 102 cm⁻¹, with 98% of its kinetic energy on Pa; and the lowest mode of the waves that double the cell, at q = (1/2, 0, 1/2), is 70 cm⁻¹, with 70% of its kinetic energy on Pa and 23% on Np. A mode can be low because its atoms are heavy, so these shares needn't show which atom is held most loosely.", "A separate calculation of its harmonic spectrum, by frozen waves, found no imaginary mode at its own wavevectors.", "The remaining notes are on the crystal's structure and ground state.", "The ground state's band edges weren't searched for again with spin–orbit coupling, so its gap with that may be too wide."]}, "run_times": {"this_property": ["Drawing of randomly displaced supercells: 3 s on 4 vCPUs (AMD EPYC).", "r²SCAN single point, 40 runs (spin-polarised): from 5.0 min (152 atoms, 2 k-points) to 56 min (190 atoms, 4 k-points) on 16 vCPUs (Intel Xeon), summing to 11 h.", "r²SCAN single point, 2 runs (190 atoms, 2×2×2 k-mesh, spin-polarised): 34 to 40 min each on 32 vCPUs (Intel Xeon).", "PBEsol+U single point, 3 runs (38 atoms, spin-polarised): from 16 s (3×3×3 k-mesh) to 61 s (80 k-points) on 16 vCPUs, summing to 1.8 min.", "PBEsol+U search for the lowest filling of the orbitals (38 atoms, 9 k-points, spin-polarised, light settings): 81 s on 4 vCPUs (Intel Xeon).", "PBEsol+U relaxation (38 atoms, 3×3×3 k-mesh, spin-polarised, 9 steps): 2.6 min on 16 vCPUs (Intel Xeon).", "PBEsol+U single point with band energies, 3 runs (38 atoms, 80 k-points, spin-polarised): from 67 s (bands at 15 k-points) to 2.3 min (bands at 60 k-points) on 16 vCPUs (Intel Xeon), summing to 5.5 min.", "PBEsol+U DFPT permittivity and Born charges with their ground state (38 atoms, 32 k-points, 144-point k-mesh for the field's response in a reduced basis, spin-polarised): 11 min on 32 vCPUs (Intel Xeon).", "phono3py and FourPhonon, phonon Boltzmann transport with three-phonon scattering and randomly sampled four-phonon processes, after a fit of force constants to given forces (19 atoms, 375 three-phonon q-points): 3.5 min on 16 vCPUs (AMD EPYC).", "Together these used 218 vCPU-hours."]}}